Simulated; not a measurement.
{"material": "amorphous Ba₃₉Al₃₄Si₂₇ oxide", "family": "silicate glasses and oxynitrides", "design": {"base": "Si", "second": "Ba", "second_percent": 39, "third": "Al", "third_percent": 34, "fourth": null, "fourth_percent": 0, "nitrogen": 0}, "nominal_atomic_percent": {"Al": 13.93, "Ba": 15.98, "O": 59.02, "Si": 11.07}, "method": "One cell of this glass, which learned potentials quenched from the melt and DFT then relaxed. One cell's values scatter about the glass's. Springs kept the hot anions from pairing. So fast a quench leaves more disorder than a real glass has, and the composition may really crystallise or unmix. VASP then calculated the cells in r²SCAN+rVV10 at one k-point, without spin. A cell counts as relaxed if no force is over 0.15 eV/Å. A learned potential proposes how the ions follow a strain or a field, and directions in which it slides are pinned. That can leave one cell's modulus a fifth too high. The moduli are Voigt's averages, an upper bound. Neighbours are counted within 1.32 times the cation's usual distance to its three nearest anions, and their means are over the cations. The mean bond length averages each kind of bond's median. The formation energy is from the elements' crystals and molecules, whose runs had their own cutoff and k-meshes, with no correction. The electrons' responses are plain r²SCAN's. The spectrum is of independent electrons on a finer mesh, with the empty bands raised by HSE06's shift. Tauc's line is fitted where α is 30,000 to 200,000 per cm, and no gap is given where it ends well below the cells' lowest transitions. The index is at 633 nm, from ε∞ in a finite field, with that spectrum's dispersion.", "check_against_measurements": {"summary": "Against measurements on dense films and bulk glasses of oxides and oxynitrides, this method's mean error, and its root-mean-square error in a change, were: density 1% low and 5% (45 cases); Young's modulus 18% low and 21% (29 cases); index 1% high and 3% (34 cases); dielectric constant κ 3% low and 37% (76 cases); Tauc gap 13% low and 23% (31 cases, and 1 with no value). Over amorphous materials of all sorts, they were 1% high and 2% for 50 bond lengths, and 1% high and 13% for 53 coordination numbers. No formation energy or thermal conductivity was compared.", "properties": {"density": {"bar": "met", "least_change_taken_as_resolved": "12%"}, "Young's modulus": {"bar": "missed, with an error in a change of 21% (23% among films), against a bar of 11% and 64% for predicting no change", "least_change_taken_as_resolved": "26%"}, "refractive index": {"bar": "missed, with an error in a change of 4.1% among films, against a bar of 3.5% and 19% for predicting no change", "least_change_taken_as_resolved": "7%"}, "dielectric constant κ": {"bar": "missed, with an error in a change of 37% (45% among films), against a bar of 15% and 90% for predicting no change", "least_change_taken_as_resolved": "45%"}, "Tauc gap": {"bar": "missed, with an error in a change of 23%, against a bar of 9% and 39% for predicting no change", "least_change_taken_as_resolved": "26%"}, "mean bond length": {"bar": "missed, with an error in a change of 2.7% among films, against a bar of 2% and 22% for predicting no change", "least_change_taken_as_resolved": "4%"}, "mean coordination number": {"bar": "missed, with an error in a change of 13% (15% among films), against a bar of 10% and 69% for predicting no change", "least_change_taken_as_resolved": "17%"}}}, "atoms_in_the_cell": {"Al": 14, "Ba": 16, "O": 59, "Si": 11}, "density_g_per_cm3": 3.853, "youngs_modulus_gpa": 67.652, "mean_coordination": 5.39, "mean_bond_length_angstrom": 2.306, "formation_energy_ev_per_atom": -3.222, "static_dielectric_constant": 8.677, "refractive_index": 1.649, "tauc_gap_ev": 5.797, "bulk_modulus_gpa": 55.94, "shear_modulus_gpa": 26.051, "electronic_dielectric_constant": 2.671, "hse06_gap_between_levels_at_gamma_ev": 4.67, "failures": [], "structure_from_the_learned_potential": {"cubic_cell_side_angstrom": 11.859, "positions_angstrom": {"Al": [[6.349, 2.174, 3.228], [6.864, 3.997, 0.817], [7.913, 6.075, 10.656], [1.274, 3.698, 1.907], [3.706, 2.094, 9.887], [11.292, 3.221, 6.611], [4.361, 2.251, 5.704], [7.299, 10.869, 4.323], [0.877, 5.416, 4.75], [9.972, 9.846, 3.039], [11.087, 7.366, 2.964], [10.791, 11.543, 9.576], [6.412, 3.838, 9.678], [5.356, 0.228, 8.142]], "Ba": [[7.332, 8.034, 1.331], [2.4, 10.997, 10.821], [8.916, 7.946, 5.765], [1.824, 8.676, 5.021], [8.075, 1.294, 6.847], [4.093, 11.491, 3.179], [10.947, 8.62, 11.43], [0.866, 0.555, 5.4], [4.06, 5.174, 3.271], [9.838, 1.806, 2.94], [6.286, 0.691, 11.343], [5.754, 5.833, 6.978], [11.826, 6.039, 8.824], [3.739, 5.632, 10.716], [10.047, 3.119, 11.445], [7.84, 9.557, 9.182]], "O": [[10.734, 2.346, 5.267], [8.945, 10.391, 4.327], [6.439, 8.311, 7.202], [5.189, 1.617, 1.949], [9.743, 10.852, 10.758], [11.64, 2.96, 1.516], [2.031, 1.879, 9.588], [7.427, 3.179, 2.267], [0.75, 4.508, 6.333], [0.339, 2.131, 7.628], [8.473, 7.698, 10.839], [11.104, 11.365, 2.999], [7.707, 5.484, 0.463], [7.118, 3.143, 11.128], [6.998, 0.167, 8.794], [11.659, 6.729, 4.489], [11.734, 9.032, 2.898], [4.699, 7.163, 0.88], [4.622, 9.122, 5.446], [6.786, 10.617, 5.988], [7.477, 3.624, 8.251], [4.326, 0.525, 9.512], [3.505, 3.769, 6.311], [1.351, 4.483, 3.455], [1.763, 10.744, 3.378], [9.13, 5.193, 9.646], [8.814, 0.723, 0.659], [8.268, 5.907, 7.157], [4.846, 10.427, 7.748], [2.438, 6.044, 5.472], [7.039, 0.675, 3.866], [4.722, 3.446, 9.491], [3.753, 9.728, 0.817], [1.117, 6.942, 11.045], [5.954, 7.023, 4.332], [11.592, 6.622, 1.462], [10.568, 8.432, 7.939], [0.699, 10.541, 0.806], [10.153, 11.101, 7.966], [6.384, 5.626, 9.811], [5.423, 3.023, 4.457], [2.566, 5.571, 8.123], [7.403, 10.377, 11.752], [5.03, 4.026, 0.971], [3.264, 1.083, 5.053], [6.284, 9.627, 3.477], [10.035, 3.988, 7.518], [1.854, 5.034, 0.831], [0.191, 10.264, 9.313], [0.43, 10.037, 6.588], [9.476, 7.99, 3.159], [2.851, 2.86, 2.056], [11.35, 1.251, 9.958], [3.98, 8.379, 3.122], [3.79, 1.926, 11.648], [2.173, 7.576, 1.547], [0.137, 3.764, 9.794], [9.44, 9.972, 1.361], [5.379, 1.488, 6.923]], "Si": [[8.838, 11.035, 0.279], [0.519, 10.527, 2.385], [4.16, 2.631, 1.176], [0.533, 2.323, 9.235], [5.309, 8.451, 4.088], [5.673, 9.616, 6.656], [8.723, 4.71, 8.118], [2.43, 4.892, 6.696], [1.201, 6.509, 0.742], [3.684, 8.268, 1.446], [11.304, 9.865, 7.835]]}}, "structure_relaxed_by_dft": {"cubic_cell_side_angstrom": 11.816, "positions_angstrom": {"Al": [[6.335, 2.196, 3.239], [6.842, 3.997, 0.822], [7.897, 6.064, 10.61], [1.256, 3.665, 1.889], [3.686, 2.096, 9.854], [11.255, 3.18, 6.596], [4.362, 2.249, 5.677], [7.293, 10.848, 4.334], [0.849, 5.387, 4.741], [9.943, 9.824, 3.036], [11.028, 7.338, 2.962], [10.737, 11.503, 9.529], [6.378, 3.828, 9.638], [5.367, 0.238, 8.11]], "Ba": [[7.326, 8.0, 1.334], [2.375, 10.987, 10.751], [8.846, 7.93, 5.742], [1.828, 8.624, 4.982], [8.107, 1.29, 6.817], [4.1, 11.43, 3.138], [10.92, 8.601, 11.386], [0.878, 0.553, 5.349], [4.002, 5.183, 3.225], [9.786, 1.794, 2.927], [6.249, 0.685, 11.307], [5.741, 5.737, 6.884], [11.759, 6.039, 8.789], [3.731, 5.649, 10.651], [9.98, 3.101, 11.393], [7.802, 9.522, 9.15]], "O": [[10.677, 2.305, 5.257], [8.945, 10.396, 4.333], [6.402, 8.235, 7.193], [5.19, 1.623, 1.96], [9.691, 10.813, 10.709], [11.592, 2.91, 1.488], [2.009, 1.863, 9.603], [7.419, 3.183, 2.269], [0.731, 4.477, 6.32], [0.364, 2.103, 7.605], [8.481, 7.678, 10.795], [11.087, 11.338, 2.979], [7.695, 5.474, 0.459], [7.085, 3.136, 11.09], [6.999, 0.18, 8.782], [11.596, 6.71, 4.495], [11.686, 8.999, 2.888], [4.684, 7.145, 0.88], [4.605, 9.099, 5.437], [6.799, 10.543, 5.998], [7.439, 3.596, 8.218], [4.319, 0.54, 9.461], [3.482, 3.727, 6.318], [1.304, 4.466, 3.431], [1.78, 10.686, 3.363], [9.103, 5.172, 9.604], [8.754, 0.73, 0.652], [8.261, 5.852, 7.091], [4.85, 10.382, 7.754], [2.427, 5.997, 5.444], [7.024, 0.699, 3.891], [4.688, 3.451, 9.449], [3.708, 9.709, 0.802], [1.134, 6.94, 11.016], [5.927, 6.989, 4.328], [11.54, 6.592, 1.462], [10.503, 8.405, 7.888], [0.699, 10.484, 0.785], [10.105, 11.079, 7.911], [6.372, 5.614, 9.767], [5.411, 3.069, 4.451], [2.532, 5.563, 8.105], [7.355, 10.327, 11.718], [5.013, 4.026, 0.974], [3.282, 1.085, 4.99], [6.294, 9.599, 3.487], [9.995, 3.909, 7.515], [1.853, 5.005, 0.83], [0.177, 10.226, 9.261], [0.428, 10.002, 6.534], [9.423, 7.981, 3.151], [2.834, 2.842, 2.06], [11.282, 1.254, 9.921], [3.978, 8.38, 3.112], [3.788, 1.91, 11.613], [2.165, 7.534, 1.599], [0.127, 3.766, 9.758], [9.408, 9.95, 1.36], [5.388, 1.475, 6.877]], "Si": [[8.792, 10.996, 0.274], [0.532, 10.482, 2.369], [4.15, 2.624, 1.182], [0.525, 2.317, 9.213], [5.301, 8.43, 4.084], [5.66, 9.558, 6.654], [8.694, 4.671, 8.083], [2.41, 4.859, 6.684], [1.201, 6.484, 0.753], [3.663, 8.249, 1.445], [11.251, 9.835, 7.777]]}}, "run_times": ["melt and quench on the learned potential PET-MAD-S 1.6 (with VASP's single points, to correct its pressure), 6 runs (100 atoms): 5,458 to 8,655 s each on 4 vCPUs (AMD EPYC).", "r²SCAN+rVV10 relaxation in VASP, 6 runs (100 atoms): 306 to 1,330 s each on 16 vCPUs (AMD EPYC, Intel Xeon).", "r²SCAN response to a field in VASP, 4 runs (100 atoms): 1,039 to 2,629 s each on 16 vCPUs (AMD EPYC).", "r²SCAN+rVV10 force constants in VASP, 4 runs (100 atoms): 599 to 977 s each on 16 vCPUs (AMD EPYC, Intel Xeon).", "r²SCAN+rVV10 elastic constants in VASP, 6 runs (100 atoms): 780 to 2,576 s each on 16 vCPUs (AMD EPYC, Intel Xeon).", "HSE06 levels in VASP, 4 runs (100 atoms): 219 to 273 s each on 16 vCPUs (AMD EPYC, Intel Xeon).", "r²SCAN optical spectrum in VASP, 4 runs (100 atoms): 598 to 1,047 s each on 16 vCPUs (AMD EPYC, Intel Xeon)."]}